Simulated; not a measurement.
{"formula": "YCoSi", "space_group": "P4/nmm", "property": "Bader charges", "method": {"name": "r²SCAN, with Bader's analysis of the density", "program": "our DFT code", "known_error": "In our tests on over 100 crystals, our DFT code's and VASP's mean charges of an element differed by 0.01 e in the median, and by about 0.3 e at most, in perchlorates, where our DFT code's match a calculation with all the electrons."}, "notes": ["A Bader charge is not an oxidation state: in a salt it's usually smaller, and in an alloy it also counts how the atoms share the space.", "Our own script averages the atoms' charges, and gives any maximum of the density on a bond between two like atoms of a non-metal or metalloid to those atoms.", "Electrons between the atoms, as in an electride, count as an atom's unless the density has a maximum there.", "The remaining notes are on the crystal's structure and ground state.", "r²SCAN can give a metal moments that are too large, or that the real one lacks, and can choose the wrong order."], "caution": "The crystal's structure or ground state is in some doubt; see the notes after the results.", "structure": {"origin_choice": 2, "cell": {"a": 4.018, "c": 6.519}, "sites": [["Y", "2c", 0.25, 0.25, 0.3148], ["Co", "2a", 0.75, 0.25, 0], ["Si", "2c", 0.25, 0.25, 0.8149]], "relaxed_in": "r²SCAN", "starting_structure": "a calculated one from the Open Quantum Materials Database"}, "values": {"mean_charges_e": {"Y": 1.56, "Co": -0.62, "Si": -0.94}, "mean_basin_volumes_Å3": {"Y": 16.6, "Co": 13.9, "Si": 22.2}}, "ground_state": {"method": "r²SCAN", "program": "our DFT code", "energy_above_hull_meV_per_atom": 0, "magnetic_order": "antiferromagnetic"}, "notes_on_the_results": {"notes": ["The remaining notes are on the crystal's structure and ground state.", "In its magnetic order, a distortion strains the crystal by up to 1.0%, which is averaged out in the structure that is given."]}, "run_times": {"this_property": ["Our DFT code, r²SCAN single point with Bader charges (12 atoms, 490 k-points, spin-polarised): 44 s on 16 vCPUs (AMD EPYC)."]}}